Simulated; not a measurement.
{"formula": "Cu2HgSiTeS3", "space_group": "Cm", "property": "point defect", "of": {"defect": "S on Te's site"}, "method": {"name": "r²SCAN supercell at one k-point, searched from several starting structures in PBEsol, corrected for its size, and set against HSE06's band edges", "program": "VASP 6.6.1, with our DFT code for the band edges and the permittivity, and pydefect 0.10.1 for the correction"}, "notes": ["Charges from +2 to −2 were calculated, in a supercell of 48 atoms whose images lie 10.3 Å apart. There, at one mean-value k-point, away from Γ, VASP relaxed 15 defect structures with PBEsol, and then, with r²SCAN, the best at each charge that the defect held. A relaxation stops, often at its first step in the second functional, once it is predicted to gain under 4 meV more in the first or 8 meV in the second, and that gain is counted. One that runs out of steps may have up to 50 meV left. The size correction (after Kumagai and Oba) uses a static permittivity of 12 to 21 by axis.", "An electron that might trap itself beside it wasn't sought. Only the nearest neighbours are listed, so longer bonds may be left out.", "The remaining notes are on the crystal's structure and ground state.", "r²SCAN puts Cu's and Ag's filled d levels too high, so such a compound's gap is typically 0.6 to 1.1 eV too narrow, and can close."], "caution": "Some of these results are doubtful; see the notes after them.", "structure": {"cell": {"a": 8.026, "b": 7.975, "c": 6.559, "beta": 125.86}, "sites": [["Cu", "4b", 0, 0.2242, 0], ["Hg", "2a", 0.4974, 0, 0.4831], ["Si", "2a", 0.9566, 0, 0.454], ["Te", "2a", 0.341, 0, 0.7563], ["S", "2a", 0.8876, 0, 0.7272], ["S", "4b", 0.348, 0.2834, 0.2122]], "relaxed_in": "r²SCAN", "starting_structure": "a calculated one from the Open Quantum Materials Database"}, "values": {"host_band_gap_eV": 1.21, "stable_charges": [0], "transition_levels": [], "formation_energy_with_fermi_level_at_valence_band_top_eV": {"0": -0.16}, "formation_energy_with_fermi_level_in_mid_gap_eV": -0.16, "growth_for_these_energies": {"favours_the_defect": "most", "chemical_potentials_from_elements_at_0_K_eV": {"S": -1.0, "Te": -0.4}, "in_equilibrium_with": ["the phases into which the crystal would decompose, in its place", "elemental Hg", "solid Cu₄Si from our own calculations", "solid HgTe from the Materials Project", "solid SiS₂ from the Materials Project", "solid Cu₅Si₂S₇ (structure by analogy)"]}, "opposite_growth": {"chemical_potentials_from_elements_at_0_K_eV": {"S": -1.0, "Te": -0.18}, "in_equilibrium_with": ["the phases into which the crystal would decompose, in its place", "solid Cu₄Si from our own calculations", "solid SiS₂ from the Materials Project", "solid Cu₅Si₂S₇ (structure by analogy)", "solid Cu₃SiTe₄ from Alexandria"], "adds_to_formation_energy_eV": 0.22}}, "ground_state": {"method": "r²SCAN", "program": "our DFT code", "energy_above_hull_meV_per_atom": 91, "magnetic_order": "none"}, "notes_on_the_results": {"notes": ["Its formation energy is below zero at every Fermi level, so either the crystal takes up this defect in bulk, or a competing phase that would limit it isn't listed.", "Aligned by the mean electrostatic potential, HSE06's valence-band top lies 0.58 eV below r²SCAN's, and its conduction-band bottom 0.11 eV above r²SCAN's, whose gap is 0.52 eV with the supercell's settings. These values leave out spin–orbit coupling, which hardly changes the ground state's gap. Unless it is said below, a deep level stays put while those edges move, so its depth changes by that edge's shift.", "The defect is neutral at every Fermi level, with no level in the gap.", "At a charge of 0, it has 1 Si at 2.19 Å, 2 Cu at 2.35 Å and 1 Hg at 2.58 Å, where Te had 1 Si at 2.51 Å, 2 Cu at 2.58 Å and 1 Hg at 2.72 Å.", "These energies put the crystal 91 meV per atom above its competing phases of other formulas, so it is taken as level with them, which narrows the chemical potentials' range or fixes them.", "No growth is in equilibrium with so unstable a crystal. Its own atoms' chemical potentials are on average 0.09 eV higher than those that are used, and one element's may be many times that, which would shift the formation energies, but not the levels."], "on_the_method": {"known_error": "This sort of defect wasn't checked systematically, but donors' levels deeper than 0.1 eV were 0.4 eV from measured ones on average, and anion vacancies' 0.6 eV; formation energies were 0.5 eV off for Schottky and Frenkel pairs, nearly all in halides, and a like calculation of neutral oxygen vacancies was 0.8 eV off."}}, "run_times": {"this_property": ["Our DFT code, r²SCAN single point (8 atoms, 60 k-points): 6 s on 4 vCPUs (AMD EPYC 9R45).", "Our DFT code, HSE06 single point with band energies (8 atoms, 80 k-points, bands at 2 k-points): 82 s on 16 vCPUs (Intel Xeon).", "Our DFT code, r²SCAN single point with band energies (8 atoms, 5×5×5 k-mesh, bands at 4 k-points): 12 s on 4 vCPUs (Intel Xeon).", "Our DFT code, r²SCAN DFPT Γ-point phonons, permittivity and Born charges with their ground state (8 atoms, 245 k-points, further k-points of its own for the field's response): 90 s on 16 vCPUs (AMD EPYC).", "pydefect, finite-size charge corrections, 14 runs: 2 to 3 s each on 4 vCPUs (AMD EPYC), summing to 32 s.", "Its runs, timed or not, include those on the perfect crystal, and any on an element, but not those behind its hull of competing phases."]}}